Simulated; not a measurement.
{"formula": "LiBS2O8", "space_group": "Pc", "property": "surface energy and band edges", "of": {"face": "(0 1 0)", "terminations": ["half a plane of O, with O at 0.36 Å, O at 0.66 Å, LiO at 0.76 Å, S at 1.16 Å, S at 1.27 Å, B at 1.36 Å, O at 1.64 Å, O at 1.84 Å, O at 2.10 Å, O at 2.21 Å, O at 2.42 Å, O at 2.54 Å, O at 2.80 Å, O at 2.99 Å, B at 3.28 Å, S at 3.36 Å, S at 3.48 Å, LiO at 3.87 Å, O at 3.98 Å, O at 4.27 Å, 2 O at 4.67 Å and O at 4.95 Å beneath it as cut", "half a plane of O, with O at 0.25 Å, O at 0.47 Å, O at 0.55 Å, S at 0.80 Å, B at 0.93 Å, Li at 1.14 Å, O at 1.65 Å, S at 1.77 Å, 2 O at 1.96 Å, O at 2.17 Å, O at 2.45 Å, 2 O at 2.66 Å, S at 2.85 Å, O at 2.98 Å, Li at 3.48 Å, B at 3.69 Å, S at 3.83 Å, O at 4.08 Å, O at 4.16 Å, O at 4.38 Å, 2 O at 4.66 Å and O at 5.05 Å beneath it as cut"]}, "method": {"name": "r²SCAN on a slab, with HSE06 for the band edges that are marked so", "program": "dft", "known_error": "In our tests on ten faces, ionisation energies were on average 0.4 eV off in HSE06 and 0.8 in r²SCAN, and up to 1.1 and 1.7 too low (MgO), and seven faces' affinities 0.3 and 0.4 eV off on average, and up to 0.9 and 1.2; the surface energy is untested."}, "notes": ["The band edges are the crystal's own, and leave out the face's states in the gap, which either side may hold.", "The cut leaves half of one plane on each side, and a face that ends in a whole plane can have very different values.", "The cut breaks 3.1 B–O (1.46 to 1.47 Å) and 3.1 Li–O (1.91 to 1.99 Å) bonds per nm², for the two new faces together.", "The slab's two sides differ, so its energy and stress are their means, and any pair of numbers is in the order of the terminations.", "The slab is bare and stoichiometric. A learned potential (PET-OMat) chose its cut and starting positions, from which r²SCAN relaxed it, with its middle held. A reconstruction may have been missed.", "The remaining notes are on the crystal's structure and ground state.", "The gap in r²SCAN is typically 20 to 30% too narrow, by our tests."], "caution": "Some of these results are doubtful; see the notes after them.", "structure": {"cell": {"a": 7.663, "b": 9.401, "c": 8.484, "beta": 92.72}, "sites": [["Li", "2a", 0, 0.1244, 0], ["Li", "2a", 0.4849, 0.3319, 0.8343], ["B", "2a", 0.4963, 0.1469, 0.3625], ["B", "2a", 0.9812, 0.3981, 0.4844], ["S", "2a", 0.3356, 0.3768, 0.4791], ["S", "2a", 0.4091, 0.0576, 0.0633], ["S", "2a", 0.8484, 0.1612, 0.345], ["S", "2a", 0.8825, 0.3887, 0.787], ["O", "2a", 0.1537, 0.4283, 0.4249], ["O", "2a", 0.2267, 0.0334, 0.0269], ["O", "2a", 0.337, 0.3234, 0.6378], ["O", "2a", 0.3569, 0.2535, 0.3618], ["O", "2a", 0.447, 0.0417, 0.241], ["O", "2a", 0.4553, 0.4888, 0.4472], ["O", "2a", 0.4813, 0.1877, 0.0062], ["O", "2a", 0.5162, 0.0706, 0.5121], ["O", "2a", 0.6611, 0.2197, 0.3347], ["O", "2a", 0.7122, 0.3375, 0.738], ["O", "2a", 0.8501, 0.0149, 0.3923], ["O", "2a", 0.8539, 0.4764, 0.3837], ["O", "2a", 0.9271, 0.1965, 0.2002], ["O", "2a", 0.9371, 0.2459, 0.4815], ["O", "2a", 0.9779, 0.4489, 0.647], ["O", "2a", 0.9967, 0.2917, 0.8718]], "relaxed_in": "r²SCAN", "starting_structure": "a calculated one from the Materials Project", "slab": {"atoms": 144, "thickness_A": 28.2, "surface_cell": {"a": 7.66, "b": 8.48, "gamma": 92.7}}}, "values": {"mean_surface_energy_J_per_m2": 0.39, "ionisation_energy_eV": [9.63, 9.45], "electron_affinity_eV": [2.33, 2.15], "ionisation_energy_hse06_eV": [10.56, 10.38], "electron_affinity_hse06_eV": [2.03, 1.85], "filled_surface_states_above_valence_top_eV": 1.39, "mean_tensile_surface_stress_averaged_over_directions_N_per_m": 0.3, "outer_atoms_move_out_from_slab_middle_A": [{"O": -0.58}, {"O": 0.04}]}, "ground_state": {"method": "r²SCAN", "program": "dft", "energy_above_hull_meV_per_atom": 0, "magnetic_order": "none"}, "notes_on_the_results": {"notes": ["Relaxing moves Li atoms by up to 1.0 Å, so the values are of a face that has rearranged, and may no longer end as it was cut.", "The face's states suggest that broken B–O bonds are left dangling, and a face that rebonds can have a far lower energy and other band edges.", "The gap is wider than any in our tests, so the band edges may be off by more than in those."]}, "run_times": {"this_property": ["The learned potential PET-OMat, first guess at the structure, which DFT may not use (48 atoms): 26 s on 4 vCPUs (AMD EPYC).", "The learned potential PET-OMat, screening and relaxations of candidate slabs, 6 runs: from 15 s (at most 128 atoms) to 14 min (at most 200 atoms, 7 faces) on 16 vCPUs (AMD EPYC), summing to 43 min.", "r²SCAN single point, 21 runs: from 13 s (48 atoms, 3×3×3 k-mesh) to 14 min (240 atoms, 24 k-points, cell with vacuum) on 16 vCPUs, summing to 46 min.", "r²SCAN relaxation in a fixed cell, 6 runs (cell with vacuum): from 53 s (96 atoms, 6 k-points, 9 steps) to 5.8 min (240 atoms, 3 k-points, 15 steps) on 16 vCPUs (AMD EPYC), summing to 15 min.", "r²SCAN single point with band energies, 4 runs: from 19 s (48 atoms, 16 k-points, bands at 1 k-point) to 5.8 min (240 atoms, 6 k-points, bands at 11 k-points, cell with vacuum) on 16 vCPUs (AMD EPYC), summing to 12 min.", "r²SCAN single point with band energies (48 atoms, 12 k-points, bands at 1 k-point): 32 s on 4 vCPUs (AMD EPYC).", "HSE06 single point with band energies (48 atoms, 12 k-points, bands at 1 k-point): 55 s on 16 vCPUs (Intel Xeon).", "HSE06 single point, 3 runs (cell with vacuum): from 57 s (96 atoms, 4 k-points) to 3.0 min (144 atoms, 2 k-points) on 16 vCPUs (AMD EPYC), summing to 5.8 min.", "Together these used 33 vCPU-hours.", "These runs were for 4 cuts of its faces together."]}}